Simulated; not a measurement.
{"formula": "Ir2(SO4)3", "space_group": "R-3", "property": "Mössbauer parameters", "of": {"nucleus": "193Ir"}, "method": {"name": "r²SCAN", "program": "dft", "known_error": "These runs use's own PAW data, which differ from the ground state's."}, "notes": ["Spin–orbit coupling is left out, which can move the gradients at and beside Ir. In our tests it moved some heavy elements' by next to nothing, and Bi's in Bi₂Se₃ by over half.", "The remaining notes are on the crystal's structure and ground state.", "In our tests on compounds of Rh, Ir, Pd, Pt or Au with oxygen or a halogen, the gap in r²SCAN was typically 30 to 50% narrower than HSE06's, which may itself be too wide.", "With spin–orbit coupling a gap in r²SCAN is usually too narrow, so it needn't be nearer the real one than the gap without."], "values": {"sites": {"Ir1": {"isomer_shift_mm_per_s": -2.94, "quadrupole_splitting_mm_per_s": 0.57, "Vzz_1e21_V_per_m2": 3.67, "asymmetry": 0, "Vzz_axis": "along c"}, "Ir2": {"isomer_shift_mm_per_s": -2.88, "quadrupole_splitting_mm_per_s": -0.39, "Vzz_1e21_V_per_m2": -2.56, "asymmetry": 0, "Vzz_axis": "along c"}}, "mean_isomer_shift_mm_per_s": -2.91}, "structure": {"cell": {"a": 8.169, "c": 22.211}, "sites": [["Ir", "6c", 0, 0, 0.1433], ["Ir", "6c", 0, 0, 0.3466], ["S", "18f", 0.0029, 0.2944, 0.7493], ["O", "18f", 0.0011, 0.2145, 0.8086], ["O", "18f", 0.0539, 0.2174, 0.0869], ["O", "18f", 0.097, 0.5281, 0.0671], ["O", "18f", 0.0939, 0.525, 0.3693]], "relaxed_in": "r²SCAN", "starting_structure": "a guess, made by putting other elements into another crystal's structure, and relaxing or resizing it with learned potentials"}, "ground_state": {"method": "r²SCAN", "program": "dft", "energy_above_hull_meV_per_atom": 0, "magnetic_order": "none"}, "notes_on_the_results": {"notes": ["The parameters are for atoms at rest. Velocities are for the γ ray of 73 keV. The splitting has the sign of eQVzz, for the ground level's tabulated quadrupole moment Q of +751 mb (Stone, IAEA, INDC(NDS)-0833, 2021). A site's number counts its element's sites in the structure's order.", "By Löwdin's projections in the DFT code, Ir1's d orbitals hold 7.22 electrons, and dxy + dx²−y² − (dxz + dyz)/2 − dz² is +0.05, with z along the axis of Vzz; Ir2's d orbitals hold 7.25 electrons, and dxy + dx²−y² − (dxz + dyz)/2 − dz² is −0.06, with z along the axis of Vzz. These counts move charge from anions to cations, so they compare only between sites with like neighbours, and to about 0.03 electron. A positive imbalance makes Vzz more positive, but uneven p orbitals, which aren't counted, often outweigh it.", "The isomer shift is against Ir metal, from the density at the nucleus by a straight line that is fitted to the measured shifts of 7 sites. So few sites make the known error itself unsure, and five of them are complex ions, which we calculated in salts of our own choice."]}, "run_times": {"this_property": ["r²SCAN single point with electric field gradients (34 atoms, 98 k-points): 50 s on 4 vCPUs (Intel Xeon).", "r²SCAN single point (34 atoms, 98 k-points): 13 s on 16 vCPUs (AMD EPYC).", "Together these used 6.8 vCPU-minutes."]}}